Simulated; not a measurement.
{"formula": "C16H15N5O", "space_group": "P-1", "property": "relaxed structure and formation energy", "method": {"name": "r²SCAN+rVV10", "program": "dft", "known_error": "On molecular and organic crystals with hydrogen in our tests, none with a Hubbard U, it put 14 formation energies 0.1 eV per atom below their measured enthalpies, and made volumes 5% too small, on average. Its competing phases and elements may have used any of our builds. Put on one zero, their energies agreed within 0.13 meV per atom in nine of ten, but about one magnetic run in fifty ended in another state."}, "notes": ["The hull is built from a list of measured and predicted phases of these elements, in the same method. Most of those were relaxed by a learned potential and then loosely by DFT, which in a few left the potential's cell as it was.", "The formation energy leaves out zero-point energy, which matters with so much hydrogen.", "The cohesive energy is relative to free atoms, and not to free molecules.", "An organic compound can lie far above the hull and still keep, since its bonds change only over high barriers.", "The groups are judged by their atoms' distances, and leave out bonds to metals.", "A label such as C1 counts that element's sites, in the structure's order.", "The formation energy is relative to graphite, H₂ molecules, O₂ molecules and N₂ molecules.", "Our list of phases has no other structure of this formula, so none was compared.", "In a crystal of molecules, the gap in r²SCAN+rVV10 was typically 35 to 45% narrower than by G₀W₀ in our tests."], "values": {"formation_energy_eV_per_atom": -0.01, "energy_above_hull_meV_per_atom": 256, "cohesive_energy_eV_per_atom": 5.02, "band_gap_eV": 2.69, "gap_is_direct": false, "least_direct_gap_eV": 2.71, "density_g_per_cm3": 1.45, "volume_Å3_per_atom": 9.09, "magnetic_order": "none", "covalent_groups_of_non_metals_per_formula_unit": {"C16H15N5O": 1}, "dimensions_of_bonding": 0, "is_polar": false, "nearest_neighbours_Å": {"C–H": 1.08, "C–O": 1.22, "N–N": 1.29, "C–N": 1.36}, "neighbours": {"C1, C6 and C14": "1 N at 1.36 to 1.42 Å and 2 C at 1.39 to 1.40 Å", "C2, C3, C5, C8, C11, C12, C13, C15 and C16": "1 H at 1.08 to 1.09 Å and 2 C at 1.38 to 1.41 Å (C–C–C 116 to 122°)", "C4": "2 H at 1.09 Å (110° apart), 1 N at 1.49 Å and 1 C at 1.52 Å (N–C–C 104°)", "C7": "2 H at 1.09 Å (110° apart) and 2 N at 1.44 Å (N–C–N 113°)", "C9": "1 O at 1.22 Å, 1 N at 1.36 Å and 1 C at 1.51 Å", "C10": "2 H at 1.09 Å (109° apart) and 2 C at 1.51 and 1.52 Å (C–C–C 103°)", "H1, H2, H3, H4, H5, H6, H7, H8, H9, H10, H11, H12, H13, H14 and H15": "1 C at 1.08 to 1.09 Å", "O": "1 C at 1.22 Å", "N1, N3 and N4": "1 N at 1.35 to 1.41 Å and 2 C at 1.36 to 1.49 Å", "N2": "2 N at 1.29 and 1.35 Å (109° apart)", "N5": "1 N at 1.29 Å and 1 C at 1.37 Å (N–N–C 109°)"}, "lowest_mixture_of_other_formulas": [{"formula": "NH3", "space_group": "P2_13", "share_of_atoms": 0.432, "formation_energy_eV_per_atom": -0.365, "structure_is_from": "the Materials Project"}, {"formula": "C", "share_of_atoms": 0.419}, {"formula": "NH4CH2O2N", "space_group": "Ibam", "share_of_atoms": 0.149, "formation_energy_eV_per_atom": -0.731, "structure_is_from": "the Materials Project"}], "energy_above_that_mixture_meV_per_atom": 256}, "structure": {"cell": {"a": 6.159, "b": 8.26, "c": 13.334, "alpha": 92.34, "beta": 95.28, "gamma": 94.47}, "sites": [["C", "2i", 0.0452, 0.1227, 0.1319], ["C", "2i", 0.1252, 0.3048, 0.0068], ["C", "2i", 0.0948, 0.7175, 0.0349], ["C", "2i", 0.1637, 0.3286, 0.4647], ["C", "2i", 0.2006, 0.2254, 0.0907], ["C", "2i", 0.1745, 0.8999, 0.9083], ["C", "2i", 0.2406, 0.0033, 0.2825], ["C", "2i", 0.2369, 0.6008, 0.7313], ["C", "2i", 0.253, 0.0554, 0.4676], ["C", "2i", 0.2538, 0.2053, 0.536], ["C", "2i", 0.2478, 0.8199, 0.994], ["C", "2i", 0.2779, 0.4487, 0.7655], ["C", "2i", 0.3622, 0.5211, 0.292], ["C", "2i", 0.4038, 0.3672, 0.326], ["C", "2i", 0.3944, 0.6934, 0.6851], ["C", "2i", 0.4789, 0.3877, 0.7533], ["H", "2i", -0.0144, 0.3217, 0.4611], ["H", "2i", 0.0796, 0.6482, 0.7383], ["H", "2i", 0.1449, 0.6507, 0.1003], ["H", "2i", 0.1542, 0.3755, 0.7998], ["H", "2i", 0.1578, 0.1816, 0.599], ["H", "2i", 0.2383, 0.3871, 0.972], ["H", "2i", 0.2266, 0.8795, 0.3082], ["H", "2i", 0.2315, 0.4533, 0.4826], ["H", "2i", 0.2039, 0.5664, 0.3009], ["H", "2i", 0.3695, 0.243, 0.1225], ["H", "2i", 0.3856, 0.0217, 0.2414], ["H", "2i", 0.3587, 0.8098, 0.6558], ["H", "2i", 0.4238, 0.2387, 0.5654], ["H", "2i", 0.4158, 0.8391, 0.0272], ["H", "2i", 0.5086, 0.2679, 0.7793], ["O", "2i", 0.251, 0.9129, 0.4893], ["N", "2i", 0.0536, 0.0277, 0.2129], ["N", "2i", 0.1464, 0.0468, 0.7773], ["N", "2i", 0.228, 0.2751, 0.3641], ["N", "2i", 0.2556, 0.1079, 0.3721], ["N", "2i", 0.2837, 0.0051, 0.8492]], "relaxed_in": "r²SCAN+rVV10", "before_relaxation": {"source": "a measured one from the Crystallography Open Database", "space_group": "P-1", "cell": {"a": 6.401, "b": 8.36, "c": 13.279, "alpha": 92.78, "beta": 94.38, "gamma": 95.04}, "sites": [["C", "2i", 0.0239, 0.1232, 0.1278], ["C", "2i", 0.0941, 0.3031, 0.0012], ["C", "2i", 0.118, 0.7214, 0.0366], ["C", "2i", 0.1675, 0.319, 0.4643], ["C", "2i", 0.1713, 0.2268, 0.0839], ["C", "2i", 0.1864, 0.9006, 0.9081], ["C", "2i", 0.2236, 0.0038, 0.2732], ["C", "2i", 0.2435, 0.6055, 0.7217], ["C", "2i", 0.2516, 0.0498, 0.4597], ["C", "2i", 0.2593, 0.1955, 0.5313], ["C", "2i", 0.2625, 0.8223, 0.993], ["C", "2i", 0.275, 0.4546, 0.7548], ["C", "2i", 0.3697, 0.5142, 0.2921], ["C", "2i", 0.4019, 0.362, 0.3256], ["C", "2i", 0.4042, 0.698, 0.6808], ["C", "2i", 0.4685, 0.3945, 0.7476], ["H", "2i", 0.0131, 0.3154, 0.4672], ["H", "2i", 0.1107, 0.6465, 0.7269], ["H", "2i", 0.1631, 0.6665, 0.0942], ["H", "2i", 0.1642, 0.3924, 0.7825], ["H", "2i", 0.1729, 0.1741, 0.5887], ["H", "2i", 0.1874, 0.3746, 0.9686], ["H", "2i", 0.2163, 0.8897, 0.2905], ["H", "2i", 0.2307, 0.4289, 0.4857], ["H", "2i", 0.2367, 0.5552, 0.2965], ["H", "2i", 0.3146, 0.2432, 0.1095], ["H", "2i", 0.3503, 0.0258, 0.236], ["H", "2i", 0.3812, 0.8012, 0.6575], ["H", "2i", 0.4055, 0.2315, 0.5578], ["H", "2i", 0.4058, 0.8381, 0.0188], ["H", "2i", 0.4902, 0.2905, 0.7699], ["O", "2i", 0.2519, 0.9083, 0.4786], ["N", "2i", 0.0392, 0.0288, 0.2082], ["N", "2i", 0.1516, 0.0483, 0.7786], ["N", "2i", 0.2217, 0.2719, 0.36], ["N", "2i", 0.2442, 0.1042, 0.3649], ["N", "2i", 0.289, 0.0071, 0.8479]]}}, "measured": ["Measured at 120 K: a = 6.401 Å, b = 8.360 Å, c = 13.279 Å, α = 92.78°, β = 94.38° and γ = 95.04° (Low et al., Acta Crystallographica E, 2003; COD 2202050). The relaxed volume is 4.5% smaller. In the measured cell, the relaxed fractional coordinates put every atom but H within 0.21 Å of its measured place, and every H within 0.38 Å. A measured place of H is often rough, above all where it was found with X-rays, which hardly see H and put it too near the atom that it is bonded to."], "notes_on_the_results": {"notes": ["DFT reaches this structure both by itself and after a learned potential has taken the relaxation's first steps. No distortion of lower symmetry was looked for, except any that an order of spins or orbitals brings, so the crystal may be unstable against one.", "The strongest bonds, judged by their lengths, form separate C₁₆H₁₅ON₅ groups, and the shortest contact between those is H–H at 2.30 Å. Between atoms other than H it is C–O at 3.05 Å.", "No moments survive from a start with parallel spins.", "The band gap is indirect, from a point near k = (0.27, 0.27, −0.44) to the zone-boundary point k = (0, 0, 0.5). The least direct gap lies at Γ. Here k is in the reciprocal axes of the conventional cell."]}, "run_times": {"relaxation_and_ground_state": ["The learned potential PET-MAD, first guess at the structure, which DFT may not use (74 atoms): 51 s on 4 vCPUs (Intel Xeon).", "r²SCAN+rVV10 single point, 2 runs (74 atoms, spin-polarised): 18 s (18 k-points) and 21 s (12 k-points) on 16 vCPUs.", "r²SCAN+rVV10 relaxation, 5 runs (74 atoms): from 12 s (16 k-points, 2 steps) to 46 s (12 k-points, 15 steps) on 16 vCPUs, summing to 2.6 min.", "r²SCAN+rVV10 single point with band energies, 2 runs (74 atoms, 16 k-points): 13 s (bands at 37 k-points) and 19 s (bands at 71 k-points) on 16 vCPUs (AMD EPYC).", "Together these used 64 vCPU-minutes."]}}